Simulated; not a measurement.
{"formula": "LiNbO2", "space_group": "R3m", "property": "point defect", "of": {"defect": "O vacancy", "site": ["O", "3a", 0, 0, 0.5889]}, "method": {"name": "r²SCAN supercell at one k-point, searched from several starting structures in PBEsol, relaxed in VASP, given its energies by single points in our DFT code, corrected for its size, and set against HSE06's band edges", "program": "VASP 6.6.1 for the supercells' structures, with our DFT code for their energies, our DFT code for the band edges and the permittivity, and pydefect 0.10.1 for the correction", "known_error": "Seven anion vacancies' levels were 0.6 eV from measured ones on average; formation energies were 0.5 eV off for Schottky and Frenkel pairs, nearly all in halides, and a like calculation of neutral oxygen vacancies was 0.8 eV off. All those tests but the oxygen vacancies' had VASP's energies for the supercells, and not our DFT code's. The cells weren't relaxed again in our DFT code, which would usually change the energies only slightly. A capture's relaxation and emission peak are more sensitive to that."}, "notes": ["Charges from +2 to −2 were calculated, in a supercell of 80 atoms whose images lie 9.9 Å apart. There, at one mean-value k-point, away from Γ, VASP relaxed twelve defect structures with PBEsol, and then, with r²SCAN, the best at each charge that the defect held. A relaxation stops, often at its first step in the second functional, once it is predicted to gain under 4 meV more in the first or 8 meV in the second, and that gain is counted. One that runs out of steps may have up to 50 meV left. The size correction (after Kumagai and Oba) uses a static permittivity of 8.3 to 18.1 by axis. Of two sites it is on the one that is lowest at a charge of 0, by 0.07 eV in PBEsol. Its other charges were started only there, and on another site its levels may differ.", "O₂ is taken as no richer than at 1000 K and 1 bar, and all else is at 0 K.", "The remaining notes are on the crystal's structure and ground state.", "The gap in r²SCAN is typically 20 to 30% too narrow, by our tests."], "structure": {"cell": {"a": 2.896, "c": 15.904}, "sites": [["Li", "3a", 0, 0, 0], ["Nb", "3a", 0, 0, 0.1717], ["O", "3a", 0, 0, 0.4216], ["O", "3a", 0, 0, 0.5889]], "relaxed_in": "r²SCAN", "starting_structure": "a calculated one from the Alexandria database"}, "values": {"host_band_gap_eV": 2.45, "stable_charges": [0, -1, -2], "transition_levels": [{"charges": "0/-1", "above_valence_band_eV": 1.79, "below_conduction_band_eV": 0.66}, {"charges": "-1/-2", "above_valence_band_eV": 2.28, "below_conduction_band_eV": 0.17}], "formation_energy_with_fermi_level_at_valence_band_top_eV": {"0": 1.14, "-1": 2.93, "-2": 5.21}, "formation_energy_with_fermi_level_in_mid_gap_eV": 1.14, "growth_for_these_energies": {"favours_the_defect": "most", "chemical_potentials_from_elements_at_0_K_eV": {"O": -4.9}, "in_equilibrium_with": ["elemental Nb", "solid Li₂O from the Materials Project"]}, "opposite_growth": {"chemical_potentials_from_elements_at_0_K_eV": {"O": -3.66}, "in_equilibrium_with": ["solid LiNbO₃ from the Materials Project"], "adds_to_formation_energy_eV": 1.24}, "unpaired_electrons": {"0": 0, "-1": 1, "-2": null}, "capture_of_a_carrier": {"charge_before": -1, "captures": "hole", "zero_phonon_line_eV": 1.79, "relaxation_energy_eV": 0.27, "mean_phonon_energy_meV": 52, "huang_rhys_factor": null, "classical_barrier_to_nonradiative_capture_eV": null, "emission_peak_if_radiative_eV": 1.52, "emission_width_at_300_K_eV": 0.32}}, "ground_state": {"method": "r²SCAN", "program": "our DFT code", "energy_above_hull_meV_per_atom": 26, "magnetic_order": "none"}, "notes_on_the_results": {"notes": ["Aligned by the mean electrostatic potential, HSE06's valence-band top lies 0.32 eV below r²SCAN's, and its conduction-band bottom 0.29 eV above r²SCAN's, whose gap is 1.83 eV with the supercell's settings. Unless it is said below, a deep level stays put while those edges move, so its depth changes by that edge's shift.", "The formation energies and levels are from single points in our DFT code with r²SCAN, at the same k-point, on the structures that VASP relaxed: the perfect cell's and the defect's at charges of 0, −1 and −2. The elements' energies are our DFT code's too, as the chemical potentials are. The structures, the spins, the orbitals that decide which states count and the relaxation that follows a capture are VASP's. So are r²SCAN's own gap and band edges above.", "At a charge of 0, its 3 nearest Li (at first 2.08 Å away) move about 0.1 Å outwards, and its 3 nearest Nb (at first 2.14 Å away) move by under 0.05 Å on average. At a charge of −1, with one unpaired electron and 67% of the atoms' spin on two Nb, its 3 nearest Li (at first 2.08 Å away) move about 0.1 Å outwards, and its 3 nearest Nb (at first 2.14 Å away) move by under 0.05 Å on average. At a charge of −2, its 3 nearest Li (at first 2.08 Å away) move about 0.05 Å outwards, and its 3 nearest Nb (at first 2.14 Å away) move about 0.05 Å inwards.", "At a charge of −1 the defect can capture a hole from the valence-band top, which frees 1.79 eV. The atoms then move, by 1.1 amu^½ Å in mass-weighted distance, and give 0.27 eV to phonons, so the emission peaks at 1.52 eV. Of that relaxation, 0.12 eV is the correction for the cell's size, mostly for the ions' polarisation beyond it. The motion and its forces are only those within the cell. By the forces that set off that motion, the phonons' mean energy is 52 meV. That makes the band 0.28 eV wide at half its height in the cold, and 0.32 eV at 300 K. The classical barrier to capture and the Huang–Rhys factor are too sensitive to the small forces that were left on the initial structure to be given. Any error in HSE06's gap passes into these energies. Stiff modes rule the phonons' mean energy, so a Huang–Rhys factor made from it would be a lower bound. In our tests in GaN, this method's emission peaks were 0.15 to 0.9 eV too low.", "The spin isn't settled, since with two unpaired electrons the charge of −2 lies only about 0.05 eV higher than with none. That near the conduction-band bottom, and at so high a charge, (−1/−2) may not lie in the gap at all, given the error of the correction for the cell's size.", "The level (−1/−2) lies inside r²SCAN's own conduction band, and would leave the gap if it moved with that edge to HSE06's. Each charge's spin was chosen at a k-point that splits degenerate levels, and in PBEsol unless another came close there, so a higher one may be the true one. In such a compound of Nb, HSE06's gap may be too wide as well as too narrow, and the levels' depths err with it. The edges' error also passes into the formation energies of charged states, and of those with a shallow or localised carrier.", "The remaining notes are on the crystal's structure and ground state.", "The crystal lies 26 meV per atom above another structure of this formula, a measured one (COD 1008671) in space group P6_3/mmc."]}, "run_times": {"this_property": ["Our DFT code, r²SCAN single point (4 atoms, 256 k-points): 6 s on 4 vCPUs (AMD EPYC).", "Our DFT code, HSE06 single point with band energies (4 atoms, 256 k-points, bands at 2 k-points): 16 s on 16 vCPUs (AMD EPYC).", "Our DFT code, r²SCAN single point with band energies (4 atoms, 500 k-points, bands at 4 k-points): 5 s on 4 vCPUs (AMD EPYC).", "Our DFT code, r²SCAN DFPT Γ-point phonons, permittivity and Born charges with their ground state (4 atoms, 400 k-points, further k-points of its own for the field's response): 21 s on 4 vCPUs (AMD EPYC).", "pydefect, finite-size charge corrections, 13 runs: 2 to 3 s each on 4 vCPUs (AMD EPYC), summing to 29 s.", "Our DFT code, r²SCAN single point, 4 runs (1 k-point): from 23 s (79 atoms, charged cell) to 58 s (79 atoms, spin-polarised, charged cell) on 4 vCPUs (Intel Xeon), summing to 2.6 min.", "Its runs, timed or not, include those on the perfect crystal, and any on an element, but not those behind its hull of competing phases."]}}